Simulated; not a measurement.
{"formula": "BaMn2Am2O7", "space_group": "I4/mmm", "property": "magnetic ground state among collinear orders", "method": {"name": "r²SCAN+U (U = 1.7 eV on Mn)", "program": "dft", "known_error": "On oxides and halides with a U in our tests, it told rightly whether a magnet has a net moment or is an antiferromagnet in 158 of 184, missed measured ordered moments by 0.3 μB on average, and gave an order to 10 of 11 that really have none."}, "notes": ["The moments are spins alone, and a site's is that within a sphere whose radius is about 0.4 of its atom's shortest bond.", "The values with spin–orbit coupling rest on a further run, with no atom moved and the spins started along c. All the others leave it out.", "Nearly all the compounds of Am from which the hull is built are copies of like elements' compounds, so a missing competing phase is likelier than usual.", "A partly filled 5f shell has several states in r²SCAN, and a calculation can end in one that is up to 0.1 eV per atom above the lowest, with another gap and another ranking of the magnetic orders. In our tests against measurement, r²SCAN bound trivalent americium too weakly, by about 0.8 eV for each Am atom, and tetravalent by 0.4. So it can make americium divalent where it really isn't.", "The moments on americium are the spins alone, without the orbital moment. In trivalent americium, the usual kind, the orbital moment cancels the spin, so americium may really have no moment.", "The fillings of the 5f orbitals in these states weren't compared, so some of the difference between them may not be a coupling of the spins.", "r²SCAN puts the filled 5f levels of americium too high and the empty ones too low, which can close a gap."], "caution": "Some of these results are doubtful; see the notes after them.", "values": {"magnetic_order": "antiferromagnetic", "kind_of_order_is_decided_in_this_method": false, "net_moment_μB_per_formula_unit": 0.0, "site_moments_μB": {"Mn": [3.42, -3.42], "Am": [5.41, -5.41]}, "with_spin_orbit": {"sizes_of_spin_moments_μB": {"Mn": 3.43, "Am": 5.22}}, "without_it_on_the_same_k_points": {"sizes_of_spin_moments_μB": {"Mn": 3.41, "Am": 5.41}}, "list_of_orders": [{"order": "the ground state's order (spins opposed in all of the Am–Mn pairs at 3.26 Å, all of the Am–Am pairs at 3.85 Å, none of the Mn–Mn pairs at 4.05 Å and none of the Am–Mn pairs at 4.42 Å)", "energy_meV_per_magnetic_atom": -14.4}, {"order": "spins opposed in half of the Am–Mn pairs at 3.26 Å, all of the Am–Am pairs at 3.85 Å, none of the Mn–Mn pairs at 4.05 Å and half of the Am–Mn pairs at 4.42 Å", "energy_meV_per_magnetic_atom": -4.2}, {"order": "Am opposed to Mn (spins opposed in all of the Am–Mn pairs at 3.26 Å, none of the Am–Am pairs at 3.85 Å, none of the Mn–Mn pairs at 4.05 Å and all of the Am–Mn pairs at 4.42 Å)", "energy_meV_per_magnetic_atom": -0.9}, {"order": "parallel spins", "energy_meV_per_magnetic_atom": 0}]}, "structure": {"cell": {"a": 3.907, "c": 20.308}, "sites": [["Ba", "2a", 0, 0, 0], ["Mn", "4e", 0, 0, 0.3996], ["Am", "4e", 0, 0, 0.1817], ["O", "2b", 0, 0, 0.5], ["O", "4e", 0, 0, 0.2952], ["O", "8g", 0, 0.5, 0.1075]], "relaxed_in": "r²SCAN+U (U = 1.7 eV on Mn)", "starting_structure": "a guess, made by putting other elements into another crystal's structure, with its cell estimated from like compounds, by learned potentials and a fit to DFT's volumes"}, "ground_state": {"method": "r²SCAN+U", "program": "dft", "energy_above_hull_meV_per_atom": 59}, "notes_on_the_results": {"notes": ["By their coarse meshes of k-points, the list's energies can be several meV off.", "Another structure of this formula, one built by analogy with a form of BaEu₂Mn₂O₇, in space group Cmcm, lies 11 meV per atom below the crystal.", "Spins are opposed in all of the Am–Mn pairs at 3.22 Å and in none of the Mn–Mn pairs at 3.91 Å. The spins form alternating (100) layers, 2.0 Å apart. The pairs that O bridges at over 140° are Mn–O–Mn at 3.91 Å (172°) and 4.08 Å (180°), all parallel; Am–O–Mn at 4.42 Å (180°), all parallel; and Am–O–Am at 5.53 Å (161°), all parallel.", "This is the lowest state found from 18 collinear starts. The list's distances and energies, per Mn or Am atom, are from rougher runs with fewer k-points, on the structure relaxed from parallel spins. With the two compared states relaxed and with the full k-points, this state lies 28 meV per Mn or Am atom below parallel spins. The list leaves out further states, from +6.7 up.", "The Mn ions lie on a symmetry axis and, by a rough count from the net moment, may have their d level partly filled, and no run started from a Jahn–Teller distortion that alternates from ion to ion. So r²SCAN+U could have missed a gap that needs such a distortion, or an order of the orbitals or charges.", "The electrons with a U may settle in several states, and this is the lowest that a search found in this cell.", "The crystal comes out as a metal with its U, which suits insulators: a U favours moments, and an order of charges or orbitals that would open a gap can be missed.", "Spin–orbit coupling takes the ground state's density of states at the Fermi level from 0.23 to 0.33 per eV per atom."]}}